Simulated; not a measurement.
{"formula": "SmNi2Ge2", "space_group": "I4/mmm", "property": "relaxed structure and formation energy", "method": {"name": "r²SCAN", "program": "our DFT code", "known_error": "On compounds of trivalent lanthanides with 4f in the core in our tests, it missed measured volumes by 1.5% and five formation enthalpies by 0.1 eV per atom on average. Its competing phases and elements may have used any of our builds. Put on one zero, their energies agreed within 0.13 meV per atom in nine of ten, but about one magnetic run in fifty ended in another state."}, "notes": ["A learned potential took the relaxation's first steps, and DFT finished it. No distortion of lower symmetry was looked for, except any that an order of spins or orbitals brings, so the crystal may be unstable against one.", "The hull is built from a list of measured and predicted phases of these elements, in the same method. Most of those were relaxed by a learned potential and then loosely by DFT, which in a few left the potential's cell as it was.", "The states at the Fermi level are averaged over about 0.1 eV.", "Sm is calculated as trivalent, with its 4f electrons held in the core, so their moment and levels are left out. Its PAW file is pslibrary's, regenerated with an added f projector that was set by agreement with VASP.", "Holding 4f in the core leaves false steps in formation energy from one lanthanide to the next. The energy above the hull mostly cancels these steps. A frozen 4f shell overstates the lanthanides' contraction."], "caution": "Some of these results are doubtful; see the notes after them.", "structure": {"cell": {"a": 4.085, "c": 9.774}, "sites": [["Sm", "2a", 0, 0, 0], ["Ni", "4d", 0, 0.5, 0.25], ["Ge", "4e", 0, 0, 0.3686]], "relaxed_in": "r²SCAN", "before_relaxation": {"source": "a calculated one from the Materials Project", "space_group": "I4/mmm", "cell": {"a": 4.094, "c": 9.746}, "sites": [["Sm", "2a", 0, 0, 0], ["Ni", "4d", 0, 0.5, 0.25], ["Ge", "4e", 0, 0, 0.3681]]}}, "values": {"formation_energy_eV_per_atom": -0.727, "energy_above_hull_meV_per_atom": 0, "band_gap_eV": 0.0, "states_at_fermi_level_per_eV_per_atom": 0.63, "unenhanced_sommerfeld_coefficient_mJ_per_K2_per_mol_of_atoms": 1.5, "density_g_per_cm3": 8.41, "volume_Å3_per_atom": 16.31, "magnetic_order_without_4f_moments": "none", "dimensions_of_bonding": 3, "is_polar": false, "nearest_neighbours_Å": {"Ni–Ge": 2.35, "Sm–Ge": 3.16}, "neighbours": {"Sm": "8 Ge at 3.16 Å and 8 Ni at 3.18 Å [2 more Ge at 3.60 Å]", "Ni": "4 Ge at 2.35 Å, 4 Ni at 2.89 Å and 4 Sm at 3.18 Å", "Ge": "4 Ni at 2.35 Å, 1 Ge at 2.57 Å and 4 Sm at 3.16 Å [1 more Sm at 3.60 Å]"}, "lowest_mixture_of_other_formulas": [{"formula": "SmNi3Ge2", "space_group": "C2/m", "share_of_atoms": 0.6, "formation_energy_eV_per_atom": -0.611, "structure_is_from": "Alexandria"}, {"formula": "SmNiGe2", "space_group": "Cmcm", "share_of_atoms": 0.4, "formation_energy_eV_per_atom": -0.787, "structure_is_from": "the Materials Project"}], "energy_above_that_mixture_meV_per_atom": -46}, "notes_on_the_results": {"notes": ["The formation energy is relative to rhombohedral Sm, ferromagnetic fcc Ni and diamond Ge.", "Another structure of this formula, one built by analogy with a form of SmPt₂Ge₂, in space group P4/nmm, lies 5 meV per atom above the crystal, which counts as a tie, and has nearly the same volume.", "The relaxed crystal is itself among the listed phases, one from the Materials Project, and the Materials Project or the COD lists a sample in its space group.", "No lower state came from starting with parallel or opposed spins. The first, coarse run had moments, which died in the relaxation."]}, "run_times": {"relaxation_and_ground_state": ["The learned potential PET-OMat, first guess at the structure, which DFT may not use (5 atoms): 9 s on 4 vCPUs (AMD EPYC).", "Our DFT code, r²SCAN single point, 13 runs: from 6 s (5 atoms, 392 k-points, light settings) to 25 s (10 atoms, 216 k-points, spin-polarised, light settings) on 4 vCPUs (AMD EPYC), summing to 2.8 min.", "Our DFT code, r²SCAN relaxation, 3 runs (5 atoms): from 19 s (1,125 k-points, 4 steps) to 27 s (512 k-points, spin-polarised, 6 steps) on 4 vCPUs (AMD EPYC), summing to 72 s.", "Our DFT code, r²SCAN single point with band energies (5 atoms, 512 k-points, bands at 284 k-points): 16 s on 4 vCPUs (AMD EPYC).", "Together these used 17 vCPU-minutes."]}}